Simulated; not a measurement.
{"formula": "Sr4TiN4", "space_group": "P-1", "property": "band gap", "method": {"name": "HSE06, without phonons or spin–orbit coupling, but for the values that name the coupling", "program": "dft", "known_error": "In our tests on 150 semiconductors to which it gave 1 to 4 eV, HSE06 missed the measured gap by 0.3 eV on average, and was up to about 1 eV too narrow in ionic ones."}, "notes": ["HSE06's band edges were sought on its k-mesh, at points where the ground state's bands lie at or near their edges, and where its own levels pointed to a narrower gap. So a place that symmetry doesn't fix is usually taken from those bands, and is only rough.", "Coordinates of k are in the reciprocal axes of the conventional cell."], "values": {"band_gap_eV": 1.94, "gap_type": "indirect", "valence_top_at": "zone-boundary point k = (0.5, 0.5, 0)", "conduction_bottom_at": "Γ", "least_direct_gap_eV": 2.13, "least_direct_gap_at": "near k = (0.03, 0.03, −0.07)", "band_gap_with_spin_orbit_eV": 1.94}, "structure": {"cell": {"a": 6.306, "b": 6.431, "c": 9.255, "alpha": 72.45, "beta": 80.3, "gamma": 67.82}, "sites": [["Sr", "2i", 0.2185, 0.4331, 0.3379], ["Sr", "2i", 0.2258, 0.9601, 0.1173], ["Sr", "2i", 0.2686, 0.7787, 0.5297], ["Sr", "2i", 0.2758, 0.5091, 0.9321], ["Ti", "2i", 0.2747, 0.1539, 0.7448], ["N", "2i", 0.0372, 0.2905, 0.8876], ["N", "2i", 0.0956, 0.1785, 0.583], ["N", "2i", 0.4645, 0.3494, 0.6913], ["N", "2i", 0.4684, 0.8365, 0.8507]], "relaxed_in": "r²SCAN", "starting_structure": "a calculated one from the Materials Project"}, "ground_state": {"method": "r²SCAN", "program": "dft", "energy_above_hull_meV_per_atom": 0, "band_gap_eV": 1.42, "magnetic_order": "none"}, "notes_on_the_results": {"notes": ["Spin–orbit coupling doesn't change the gap in r²SCAN on this structure, and so is taken not to change HSE06's."]}, "run_times": {"this_property": ["HSE06 single point with band energies (18 atoms, 60 k-points, bands at 8 k-points): 38 s on 32 vCPUs (AMD EPYC).", "r²SCAN+SOC single point with band energies (18 atoms, 32 k-points, with a search for the band edges over many further k-points): 24 s on 16 vCPUs (AMD EPYC).", "Together these used 27 vCPU-minutes.", "Of these, the runs added for a study of the band edges with spin–orbit coupling (methods run: r²SCAN+SOC) used 6.4 vCPU-minutes.", "A calculation may also rest on runs that weren't added for it."]}}